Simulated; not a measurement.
{"formula": "CrTeSe4", "space_group": "P2/m", "property": "one free layer's structure and bands, and the energy to peel it off the crystal", "method": {"name": "r²SCAN+rVV10", "program": "dft", "known_error": "Layers with moments or a Hubbard U are all but untested against measurement, and in our tests of r²SCAN+rVV10 on others its exfoliation energies lay within the wide scatter of measurements for three crystals and 35% under the one measurement for a fourth, and of gapless layers only graphene has been compared, whose work function it put 0.3 eV too low."}, "notes": ["The layer's values leave out spin–orbit coupling.", "The free layer keeps the order of spins that it has within the crystal, and no other was tried.", "r²SCAN can give a metal moments that the real one lacks, so the layer's may be false, and so may the bands that it has with them.", "The shortest contact between the crystal's layers is Se–Se.", "The layer was relaxed with about 14 Å of vacuum between its images, keeping its symmetry, and wasn't tested for distortions or unstable vibrations. Its cell is converged to about 0.3% by its stress, with any steps made between relaxations in fixed cells.", "The space group and the ground state are the bulk crystal's, as are the sizes of the errors in the later notes, though their warnings about the method hold for the layer too.", "The remaining notes are on the crystal's structure and ground state.", "Without a U, r²SCAN+rVV10 can turn an insulating sulfide or selenide with moments into a metal, as r²SCAN did GaV₄S₈ in our tests, though most such metals had no gap in HSE06 either.", "r²SCAN+rVV10 can give a metal moments that are too large, or that the real one lacks, and can choose the wrong order."], "caution": "Some of these results are doubtful; see the notes after them.", "values": {"exfoliation_energy_meV_per_Å2": 20.3, "exfoliation_energy_meV_per_atom": 83, "layer_band_gap_eV": 0.0, "layer_states_at_fermi_level_per_eV_per_atom": 0.22, "layer_band_overlap_eV": 0.22, "layer_work_function_eV": 5.64, "layer_magnetic_order": "ferromagnetic", "layer_net_moment_μB_per_formula_unit": 2.1, "layer_thickness_between_outermost_nuclei_Å": 3.1, "layer_strain_when_freed_percent": {"least": -0.8, "greatest": -0.5}, "layer_spacing_in_the_crystal_Å": 5.85, "shortest_contact_between_layers_Å": 3.46}, "structure": {"free_layer": {"layer_group_in_its_standard_setting": "p2/m11", "cell": {"a": 3.714, "b": 6.514, "gamma": 90.0}, "columns": ["element", "x", "y", "height_Å", "moment_within_its_sphere_μB"], "atoms": [["Cr", 0.0, 0.0, 0.0, 2.72], ["Te", 0.5, 0.5, 0.0, -0.01], ["Se", 0.0, 0.3043, -1.552, -0.12], ["Se", 0.5, 0.8511, -1.433, -0.18], ["Se", 0.5, 0.1489, 1.433, -0.18], ["Se", 0.0, 0.6957, 1.552, -0.12]], "relaxed_in": "r²SCAN+rVV10"}, "bulk_crystal": {"cell": {"a": 5.856, "b": 3.732, "c": 6.569, "beta": 91.85}, "sites": [["Cr", "1a", 0, 0, 0], ["Te", "1f", 0, 0.5, 0.5], ["Se", "2m", 0.2635, 0, 0.3108], ["Se", "2n", 0.2446, 0.5, 0.8597]], "relaxed_in": "r²SCAN+rVV10", "starting_structure": "a calculated one from the Alexandria database"}}, "ground_state": {"method": "r²SCAN+rVV10", "program": "dft", "energy_above_hull_meV_per_atom": 13, "magnetic_order": "ferromagnetic", "kind_of_order_is_decided_in_this_method": false}, "notes_on_the_results": {"notes": ["The layer's bands overlap only slightly, and the method makes gaps too narrow, so the real layer may have one.", "The remaining notes are on the crystal's structure and ground state.", "The magnetic order is undecided, since the lowest states are too close to rank with confidence."]}, "run_times": {"this_property": ["r²SCAN+rVV10 single point, 12 runs (6 atoms, spin-polarised): from 11 s (135 k-points, cell with vacuum) to 73 s (1,620 k-points) on 16 vCPUs (AMD EPYC), summing to 8.4 min.", "r²SCAN+rVV10 relaxation in a fixed cell, 4 runs (6 atoms, 135 k-points, spin-polarised, cell with vacuum): from 16 s to 26 s (both of those: 4 steps) on 16 vCPUs (AMD EPYC), summing to 83 s.", "r²SCAN+rVV10 single point with band energies, 4 runs (6 atoms, 135 k-points, spin-polarised, cell with vacuum): from 17 s (bands at 33 k-points) to 26 s (bands at 176 k-points) on 16 vCPUs (AMD EPYC), summing to 85 s.", "Together these used 3.0 vCPU-hours."]}}